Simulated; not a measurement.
{"formula": "Si2H6S", "space_group": "Pbcn", "property": "relaxed structure and formation energy", "method": {"name": "r²SCAN+rVV10", "program": "dft", "known_error": "On molecular and organic crystals with hydrogen in our tests, none with a Hubbard U, it put 14 formation energies 0.1 eV per atom below their measured enthalpies, and made volumes 5% too small, on average. Its competing phases and elements may have used any of our builds. Put on one zero, their energies agreed within 0.13 meV per atom in nine of ten, but about one magnetic run in fifty ended in another state."}, "notes": ["The hull is built from a list of measured and predicted phases of these elements, in the same method. Most of those were relaxed by a learned potential and then loosely by DFT, which in a few left the potential's cell as it was.", "The formation energy leaves out zero-point energy, which matters with so much hydrogen.", "The cohesive energy is relative to free atoms, and not to free molecules.", "A label such as Si1 counts that element's sites, in the structure's order.", "Our list of phases has no other structure of this formula, so none was compared.", "In a crystal of molecules, the gap in r²SCAN+rVV10 was typically 35 to 45% narrower than by G₀W₀ in our tests."], "values": {"formation_energy_eV_per_atom": -0.135, "energy_above_hull_meV_per_atom": 0, "cohesive_energy_eV_per_atom": 3.1, "band_gap_eV": 4.9, "gap_is_direct": true, "least_direct_gap_eV": 4.9, "density_g_per_cm3": 1.28, "volume_Å3_per_atom": 13.56, "magnetic_order": "none", "dimensions_of_bonding": 0, "is_polar": false, "nearest_neighbours_Å": {"Si–H": 1.48, "Si–S": 2.15}, "neighbours": {"Si1 and Si2": "3 H at 1.48 Å and 1 S at 2.15 Å [SiH₃S tetrahedron, angles 105 to 112°]", "H1, H2, H3, H4, H5 and H6": "1 Si at 1.48 Å", "S": "2 Si at 2.15 Å (97° apart)"}, "shortest_distances_of_other_pairs_Å": {"Si–Si": 3.22}, "lowest_mixture_of_other_formulas": [{"formula": "H2", "space_group": "I4/mmm", "share_of_atoms": 0.593, "formation_energy_eV_per_atom": -0.004, "structure_is_from": "the Materials Project"}, {"formula": "Si2H2S3", "space_group": "P-42_1c", "share_of_atoms": 0.259, "formation_energy_eV_per_atom": -0.508, "structure_is_from": "Alexandria"}, {"formula": "Si", "share_of_atoms": 0.148}], "energy_above_that_mixture_meV_per_atom": 0}, "measured": ["The calculation began from the structure of COD 4031377 (Journal of the Chemical Society. Dalton Transactions, Inorganic Chemistry, page 211, 1982).", "Measured: volume 14.48 Å³/atom (diffraction)."], "structure": {"cell": {"a": 7.829, "b": 14.474, "c": 8.618}, "sites": [["Si", "8d", 0.0773, 0.2178, 0.0095], ["Si", "8d", 0.2428, 0.4715, 0.4017], ["H", "8d", 0.0904, 0.1701, 0.4977], ["H", "8d", 0.0765, 0.0042, 0.8715], ["H", "8d", 0.0752, 0.2947, 0.1221], ["H", "8d", 0.1416, 0.4469, 0.9487], ["H", "8d", 0.1277, 0.2492, 0.8523], ["H", "8d", 0.1682, 0.4265, 0.2628], ["S", "8d", 0.2325, 0.377, 0.5946]], "relaxed_in": "r²SCAN+rVV10", "before_relaxation": {"source": "a measured one from the Crystallography Open Database", "space_group": "Pbcn", "cell": {"a": 8.14, "b": 14.76, "c": 8.68}, "sites": [["Si", "8d", 0.0896, 0.2181, 0.0116], ["Si", "8d", 0.2424, 0.4687, 0.3942], ["H", "8d", 0.061, 0.192, 0.48], ["H", "8d", 0.103, 0.01, 0.883], ["H", "8d", 0.107, 0.28, 0.134], ["H", "8d", 0.108, 0.478, 0.911], ["H", "8d", 0.127, 0.244, 0.895], ["H", "8d", 0.191, 0.438, 0.273], ["S", "8d", 0.2249, 0.3758, 0.5831]]}}, "notes_on_the_results": {"notes": ["DFT reaches this structure both by itself and after a learned potential has taken the relaxation's first steps. No distortion of lower symmetry was looked for, except any that an order of spins or orbitals brings, so the crystal may be unstable against one.", "Its volume ends 6% smaller than in the measured structure from which it began. The calculation leaves out thermal and zero-point expansion.", "Through its 3 H and 1 S, each Si shares a corner with 1 Si (Si–S–Si 97°).", "The strongest bonds, judged by their lengths, form separate Si₂H₆S groups, and the shortest contact between those is H–H at 2.38 Å. Between atoms other than H it is Si–S at 3.44 Å.", "The formation energy is relative to diamond Si, H₂ molecules and orthorhombic S₈.", "The relaxed crystal is itself among the listed phases, one from the Materials Project, and the Materials Project or the COD lists a sample in its space group.", "No moments survive from a start with parallel spins.", "The band gap is direct, at Γ."]}, "run_times": {"relaxation_and_ground_state": ["The learned potential PET-MAD, first guess at the structure, which DFT may not use (72 atoms): 48 s on 4 vCPUs (AMD EPYC).", "r²SCAN+rVV10 single point, 2 runs (72 atoms, spin-polarised): 14 s (12 k-points) and 17 s (8 k-points) on 16 vCPUs (AMD EPYC).", "r²SCAN+rVV10 relaxation, 4 runs (72 atoms): from 13 s (12 k-points, 3 steps) to 28 s (8 k-points, 12 steps) on 16 vCPUs (AMD EPYC), summing to 75 s.", "r²SCAN+rVV10 single point with band energies, 3 runs (72 atoms, 12 k-points): from 15 s (bands at 8 k-points) to 30 s (bands at 50 k-points) on 16 vCPUs (AMD EPYC), summing to 62 s.", "Together these used 48 vCPU-minutes."]}}